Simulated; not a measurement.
{"stack_from_the_bottom_up": "Mo(110) | about 20 Å of melt-quenched TaN | Mo(110)", "subject": "The electrical resistance and the adhesion of a thin melt-quenched film between two conductors, as at the floor of a via in a chip's wiring.", "series": ["Conductors on both sides of about 20 Å of melt-quenched TaN (what changes is the conductor)", "Films of melt-quenched TaN between two crystals of Mo(110) (what changes is the film's thickness)"], "method": {"structure": "Plane-wave PAW r²SCAN in our DFT code, at 0 K, with a smooth cutoff centred on 510 eV and no spin–orbit coupling. The slab has 260 atoms and 84 Å², with vacuum beyond it and a dipole correction. Its crystals share one plane lattice, at which each bulk was relaxed along the normal. Each lead's outer planes keep that bulk's spacing, and the upper ones move as one block. The rest was relaxed with 10 k-points in the plane and 0.2 eV of Gaussian smearing, without spin.", "search": "The film's atoms were placed at random and heated to 5250 K between frozen leads, at a chosen density, on the learned potential PET-MAD-XS. It was cooled at once or within up to 7 ps (with every mass set to 40 u), and then briefly warmed to 700 K with the leads and its thickness free. Of 45 such quenches, PET-MAD picked the lowest that kept both leads whole and were nowhere much ordered, or else the least ordered. r²SCAN relaxed 3, which can order one further, and its lowest is given. So they're small samples of a very fast quench, chosen against order, and neither the film's lowest form nor a deposited film.", "resistance": "Landauer transmission at zero bias between two semi-infinite perfect crystals, from plane-wave PAW DFT in our DFT code, in r²SCAN, PBEsol and LAK (the meta-GGA of Lebeda, Aschebrock and Kümmel), all on one structure. The junction's potential comes from a slab of 380 atoms, with about 15 Å or more of each crystal, k-points that span 38 Å or more, a Gaussian smearing of 0.1 eV and no search for lower electronic states. Each crystal's potential comes from a bulk run of its own. The plane waves fade out smoothly around 510 eV in r²SCAN, 480 eV in PBEsol and 570 eV in LAK. The conductance per area, G, is averaged over the electrons' energies at 300 K, with the atoms at rest, and is summed over 62 inequivalent k-points in r²SCAN, on a fixed mesh of 12×10. With G₁ and G₂ the perfect crystals' ballistic conductances, the specific resistance is 1/G − (1/G₁ + 1/G₂)/2, a formula that takes the arriving electrons' directions to be randomised. 1 fΩ m² is 10⁻¹⁵ Ω m².", "adhesion": "The stack is parted at the weakest rigid cut that was found, which may run through the film, along one of its faces or just inside a lead. The rigid work of separation leaves each half's atoms as they were. The potentials ranked 62 partings, and r²SCAN their best. The relaxed work is the same cut's, and is lowered by any energy that the quenched film frees by rearranging, so that cut or another may relax to much less. The whole film is also parted rigidly from each lead, which strips off any of its light atoms that have bonded to that lead, and can leave one with no neighbour. Each half keeps the stack's plane lattice, and for the relaxed work was shaken and relaxed by r²SCAN, with no search for reconstructions. The energies are single points with 22 k-points and 0.15 eV of smearing, extrapolated to none, each with a search for lower electronic states, which tries other magnetic orders in r²SCAN only. PBEsol and RPBE use r²SCAN's structures, scaled evenly to their own mean volume of the two leads."}, "checks_and_errors": {"resistance": "This method missed its lab check. On sharp joins of 27 pairs of elemental metals, the main method differed from the resistances measured in cold, mostly sputtered multilayers by a factor of 1.8 on average, with 16 too high, and several off by over threefold. A magnet counted by a quarter of the sum of its two spins' resistances. Without the 4 pairs that mix most in those samples the mean factor was 1.6. Where two pairs' measurements differ by over 75%, it ordered them rightly 83% of the time. Through a layer of h-BN it was many orders of magnitude under the one measurement, whose transferred sheet may not have been in clean contact. We found no usable measurement for a conducting liner, a residue or a compound's join. As a second code, SIESTA with TBtrans repeated 88 of our smaller junctions in PBEsol, on the same structures and by the same formula. Of those, 53 had a liner or residue, and 81 were drawn at random. It gave no result on 2 more. It hadn't finished 2 more. Our DFT code's whole resistance differed from SIESTA's by a median 1.9%, and by at most 17%.", "adhesion": "Works of adhesion missed our lab check, on 12 similar pairs, nearly all with Cu. Clean cells at 0 K differed from the measurements, most of which were made hot, by 99% of their size on average (10 too high).", "our_tests_of_these_stacks": "In 12 stacks without a quenched film, longer leads with refined k-points moved the resistance by under 4%, but by 9% through graphene, and in eight denser k-points moved the work by under 1%. The other samples show how much the arrangement matters. No wider repeat or slower quench was tried.", "limits": "Each sample is one small periodic patch, whose atoms are at rest. Semilocal functionals can make an oxide or a nitride conduct too well."}, "layers_in_r²SCAN": {"lower Mo": {"crystal": "bcc", "surface_cells": 12, "principal_strains_in_the_plane_percent": [0.0, 0.0], "strain_along_the_normal_percent": 0.0}, "TaN": {"atoms": {"Ta": 70, "N": 70}, "atoms_per_nm2": 166.2, "range_of_their_heights_A": 19.88}, "upper Mo": {"crystal": "bcc", "surface_cells": 12, "principal_strains_in_the_plane_percent": [0.0, 0.0], "strain_along_the_normal_percent": 0.0, "least_angle_between_its_closest_rows_and_those_of_the_crystal_below_deg": 0}}, "resistance": {"by_method": {"r²SCAN": {"specific_resistance_fOhm_m2": 8.51, "conductance_per_fOhm_m2": 0.1067, "perfect_crystal's_ballistic_conductance_per_fOhm_m2": 1.16, "percent_of_channels_reflected": 90.8, "change_in_the_resistance_on_every_other_k_point_percent": 0.6}, "PBEsol": {"specific_resistance_fOhm_m2": 7.84, "conductance_per_fOhm_m2": 0.1153, "perfect_crystal's_ballistic_conductance_per_fOhm_m2": 1.2, "percent_of_channels_reflected": 90.4, "change_in_the_resistance_on_every_other_k_point_percent": 1.0}, "LAK": {"specific_resistance_fOhm_m2": 9.06, "conductance_per_fOhm_m2": 0.1004, "perfect_crystal's_ballistic_conductance_per_fOhm_m2": 1.12, "percent_of_channels_reflected": 91.0, "change_in_the_resistance_on_every_other_k_point_percent": 2.1}}, "range_across_methods_as_percent_of_their_mean": 14.4, "what_it_adds_to_a_via_of_10_by_10_nm_in_r²SCAN_ohm": 85.1}, "adhesion": {"the weakest cut": {"rigid_work_of_separation_J_m2": {"r²SCAN": 4.26, "PBEsol": 4.4, "RPBE": 3.38}, "relaxed_work_of_separation_J_m2": {"r²SCAN": 3.09, "PBEsol": 3.33, "RPBE": 2.33}, "where": "The cut leaves 9 N + 9 Ta of the film below it and 61 N + 61 Ta above.", "work_functions_of_the_relaxed_faces_in_r²SCAN_eV": {"lower half": 4.21, "upper half": 3.79}}, "lower Mo | TaN": {"rigid_work_of_parting_the_whole_film_from_that_lead_J_m2": {"r²SCAN": 5.29, "PBEsol": 5.51, "RPBE": 4.45}}, "TaN | upper Mo": {"rigid_work_of_parting_the_whole_film_from_that_lead_J_m2": {"r²SCAN": 6.02, "PBEsol": 6.2, "RPBE": 5.07}}}, "other_samples": [{"r²SCAN_energy_over_the_given_form_J_m2": 0.226, "r²SCAN_specific_resistance_fOhm_m2": 7.8, "r²SCAN_rigid_work_of_separation_J_m2": 5.12, "r²SCAN_relaxed_work_of_separation_J_m2": 2.67, "notes": ["The film is disordered, apart from any layering.", "The cut leaves 40 N + 38 Ta of the film below it and 32 Ta + 30 N above.", "As the halves relaxed, 8 of the film's 140 atoms moved by over 0.5 Å, and the furthest went 2.6 Å."]}, {"r²SCAN_energy_over_the_given_form_J_m2": 0.385, "r²SCAN_specific_resistance_fOhm_m2": 7.72, "r²SCAN_rigid_work_of_separation_J_m2": 4.76, "r²SCAN_relaxed_work_of_separation_J_m2": 2.92, "notes": ["The film is disordered, apart from any layering.", "The cut leaves 11 N + 10 Ta of the film below it and 60 Ta + 59 N above.", "As the halves relaxed, 7 of the film's 140 atoms moved by over 0.5 Å, and the furthest went 1.3 Å."]}], "with_copper_for_comparison": {"Cu(111) | about 20 Å of melt-quenched TaN | Cu(111)": {"specific_resistance_fOhm_m2": {"r²SCAN": 6.98, "PBEsol": 6.53, "LAK": 7.48}, "rigid_work_of_separation_J_m2": {"r²SCAN": 2.66, "PBEsol": 2.84, "RPBE": 2.05}, "notes": ["The cut parts the whole film cleanly from the lower lead."]}}, "bonds_and_charges_in_r²SCAN": {"TaN": {"its_atoms": {"N": {"atoms": 70, "mean_bader_charge_e": -1.68}, "Ta": {"atoms": 70, "mean_bader_charge_e": 1.6}}, "their_neighbours": {"N-N": {"shortest_A": 2.48}, "N-Mo": {"shortest_A": 1.98, "within_2.59_A": {"for_each_atom": 0.4, "mean_A": 2.15}}, "N-Ta": {"shortest_A": 1.92, "within_2.59_A": {"for_each_atom": 4.5, "mean_A": 2.17}}, "Ta-N": {"shortest_A": 1.92, "within_2.59_A": {"for_each_atom": 4.5, "mean_A": 2.17}}, "Ta-Mo": {"shortest_A": 2.59, "within_3.48_A": {"for_each_atom": 0.7, "mean_A": 3.03}}, "Ta-Ta": {"shortest_A": 2.68, "within_3.48_A": {"for_each_atom": 8.5, "mean_A": 3.11}}}, "the_leads'_atoms_that_it_touches_beyond_that_range": {"Mo": {"atoms": 24, "mean_bader_charge_e": 0.2}}}, "the leads' deeper relaxed planes": {"lower Mo": {"Mo": {"atoms": 24, "mean_bader_charge_e": 0.02}}, "upper Mo": {"Mo": {"atoms": 24, "mean_bader_charge_e": 0.02}}}, "net_bader_charge_e_per_nm2": {"lower Mo": 2.8, "TaN": -6.2, "upper Mo": 3.4}}, "notes": ["The film is disordered, apart from any layering: in its most ordered slice of 16 heavy atoms, the strongest Bragg peak off the normal has 0.83 of a lattice's amplitude, against 0.72 for random places.", "Of its 70 N atoms, the lower lead bonds to 5 and the upper to 6.", "As the halves relaxed, 7 of the film's 140 atoms moved by over 0.5 Å, and the furthest went 1.1 Å.", "r²SCAN found moments of up to 0.3 μB in the rigid lower half, counting the slab's far faces. The other methods' single points lost them, so those moments may be an artefact of r²SCAN."], "structure": {"about": "The relaxed slab. Its first 24 atoms and its next 24 are perfect crystal, which the lower and the upper lead continue.", "cell_A": [[8.9117, 0.0, 0.0], [-4.4559, 9.4523, 0.0], [0.0, 0.0, 53.0]], "atoms_A": [["Mo", 4.456, 3.151, 8.728], ["Mo", 6.684, 1.575, 8.728], ["Mo", 0.0, 0.0, 8.728], ["Mo", -2.228, 7.877, 8.728], ["Mo", 0.0, 6.302, 8.728], ["Mo", 2.228, 4.726, 8.728], ["Mo", 2.228, 1.575, 8.728], ["Mo", 4.456, 0.0, 8.728], ["Mo", 2.228, 7.877, 8.728], ["Mo", 4.456, 6.302, 8.728], ["Mo", -2.228, 4.726, 8.728], ["Mo", 0.0, 3.151, 8.728], ["Mo", 4.456, 1.575, 6.5], ["Mo", 6.684, 0.0, 6.5], ["Mo", 4.456, 7.877, 6.5], ["Mo", -2.228, 6.302, 6.5], ["Mo", 0.0, 4.726, 6.5], ["Mo", 2.228, 3.151, 6.5], ["Mo", 2.228, 0.0, 6.5], ["Mo", 0.0, 7.877, 6.5], ["Mo", 2.228, 6.302, 6.5], ["Mo", 4.456, 4.726, 6.5], ["Mo", 6.684, 3.151, 6.5], ["Mo", 0.0, 1.575, 6.5], ["Mo", 5.534, 6.511, 44.451], ["Mo", -1.15, 4.936, 44.451], ["Mo", 1.078, 3.36, 44.451], ["Mo", 3.306, 1.785, 44.451], ["Mo", 5.534, 0.209, 44.451], ["Mo", 3.306, 8.086, 44.451], ["Mo", 3.306, 4.936, 44.451], ["Mo", 5.534, 3.36, 44.451], ["Mo", 7.762, 1.785, 44.451], ["Mo", 1.078, 0.209, 44.451], ["Mo", -1.15, 8.086, 44.451], ["Mo", 1.078, 6.511, 44.451], ["Mo", -3.378, 8.086, 46.678], ["Mo", -1.15, 6.511, 46.678], ["Mo", 1.078, 4.936, 46.678], ["Mo", 3.306, 3.36, 46.678], ["Mo", 5.534, 1.785, 46.678], ["Mo", 7.762, 0.209, 46.678], ["Mo", 3.306, 6.511, 46.678], ["Mo", 5.534, 4.936, 46.678], ["Mo", -1.15, 3.36, 46.678], ["Mo", 1.078, 1.785, 46.678], ["Mo", 3.306, 0.209, 46.678], ["Mo", 1.078, 8.086, 46.678], ["Mo", 4.426, 7.89, 15.343], ["Mo", -2.188, 6.274, 15.459], ["Mo", 0.009, 4.615, 15.563], ["Mo", 2.24, 3.096, 15.448], ["Mo", 4.301, 1.643, 15.192], ["Mo", 6.638, 0.093, 15.461], ["Mo", 2.258, 6.328, 15.572], ["Mo", 4.448, 4.74, 15.469], ["Mo", 6.533, 3.18, 15.427], ["Mo", 0.052, 1.514, 15.618], ["Mo", -2.147, 9.363, 15.459], ["Mo", 0.182, 7.88, 15.217], ["Mo", 4.459, 6.28, 13.205], ["Mo", -2.212, 4.747, 13.22], ["Mo", -0.02, 3.141, 13.228], ["Mo", 2.159, 1.558, 13.157], ["Mo", 4.462, 0.011, 13.132], ["Mo", 2.279, 7.867, 13.138], ["Mo", 2.21, 4.729, 13.223], ["Mo", 4.425, 3.187, 13.132], ["Mo", 6.695, 1.596, 13.201], ["Mo", -4.457, 9.442, 13.197], ["Mo", -2.208, 7.852, 13.194], ["Mo", 0.038, 6.281, 13.187], ["Mo", 4.45, 4.736, 10.962], ["Mo", 6.688, 3.155, 10.961], ["Mo", -0.018, 1.573, 10.953], ["Mo", 2.222, 0.0, 10.965], ["Mo", 0.0, 7.864, 10.942], ["Mo", 2.233, 6.296, 10.96], ["Mo", 2.212, 3.152, 10.956], ["Mo", 4.459, 1.582, 10.944], ["Mo", 6.689, -0.003, 10.956], ["Mo", 4.473, 7.874, 10.952], ["Mo", -2.225, 6.295, 10.961], ["Mo", 0.006, 4.717, 10.964], ["Mo", 5.419, 1.882, 37.746], ["Mo", 7.524, 0.215, 37.531], ["Mo", -3.388, 8.088, 37.768], ["Mo", -1.21, 6.463, 37.66], ["Mo", 1.06, 4.828, 37.803], ["Mo", 3.249, 3.416, 37.905], ["Mo", 3.357, 0.21, 37.851], ["Mo", 0.922, 8.044, 37.625], ["Mo", 3.217, 6.618, 37.888], ["Mo", 5.524, 4.942, 37.727], ["Mo", -1.049, 3.266, 37.734], ["Mo", 1.168, 1.672, 37.756], ["Mo", 5.551, 3.366, 40.005], ["Mo", 7.763, 1.791, 39.959], ["Mo", 1.032, 0.224, 39.955], ["Mo", -1.157, 8.083, 39.968], ["Mo", 1.021, 6.518, 39.962], ["Mo", 3.306, 4.925, 40.035], ["Mo", 3.311, 1.78, 40.043], ["Mo", 5.561, 0.206, 39.964], ["Mo", 3.283, 8.094, 39.977], ["Mo", 5.524, 6.524, 40.013], ["Mo", -1.164, 4.946, 39.975], ["Mo", 1.061, 3.356, 40.034], ["Mo", 5.541, 4.933, 42.225], ["Mo", -1.152, 3.364, 42.222], ["Mo", 1.071, 1.78, 42.225], ["Mo", 3.296, 0.199, 42.207], ["Mo", 1.072, 8.086, 42.211], ["Mo", 3.289, 6.516, 42.23], ["Mo", 3.316, 3.361, 42.234], ["Mo", 5.542, 1.781, 42.22], ["Mo", 7.761, 0.207, 42.222], ["Mo", -3.378, 8.077, 42.223], ["Mo", -1.143, 6.506, 42.224], ["Mo", 1.079, 4.936, 42.223], ["N", -0.796, 8.016, 31.483], ["Ta", 6.501, 4.807, 27.124], ["N", 8.276, 0.378, 19.103], ["N", 6.018, 0.5, 23.743], ["Ta", 1.152, 7.508, 22.246], ["N", 6.178, 1.436, 29.537], ["N", 6.393, 2.89, 26.428], ["N", 1.752, 0.389, 32.408], ["N", 5.329, 5.014, 34.139], ["Ta", -0.773, 6.125, 20.753], ["N", 3.829, 4.342, 19.37], ["Ta", 7.305, 3.309, 29.788], ["Ta", 1.463, 1.176, 18.076], ["N", 1.196, 3.131, 19.0], ["N", -0.095, 2.249, 33.66], ["Ta", 4.473, 2.683, 30.01], ["Ta", 0.66, 4.288, 27.861], ["Ta", -0.427, 3.92, 32.336], ["Ta", 6.657, 2.404, 24.452], ["N", -0.897, 3.992, 24.036], ["N", -1.176, 5.078, 28.631], ["N", -3.604, 8.129, 34.366], ["Ta", 2.548, 8.885, 25.41], ["N", -1.354, 8.317, 24.909], ["N", -1.989, 4.901, 31.29], ["N", -0.408, 2.015, 30.985], ["Ta", 3.272, 8.132, 17.78], ["Ta", 1.674, 1.942, 31.101], ["Ta", 1.677, 3.36, 34.237], ["N", 4.865, 8.209, 29.841], ["Ta", 2.824, 5.955, 25.558], ["N", 5.176, 1.518, 31.922], ["Ta", 3.099, 7.63, 30.97], ["N", 4.317, 7.654, 25.414], ["Ta", 3.382, 6.069, 20.52], ["Ta", -0.555, 6.215, 30.193], ["Ta", -1.654, 5.108, 35.002], ["Ta", 2.181, 1.579, 28.033], ["Ta", 3.712, 3.597, 23.134], ["N", 0.166, 2.128, 22.447], ["N", 6.905, 1.422, 21.127], ["Ta", 4.202, 7.144, 23.349], ["N", 4.61, 7.015, 19.081], ["Ta", 3.463, 5.216, 32.929], ["N", -1.113, 7.938, 16.717], ["Ta", 5.776, 1.18, 27.537], ["N", 0.83, 7.964, 35.102], ["N", -0.209, 7.913, 28.899], ["N", 0.432, 7.631, 20.018], ["N", 2.449, 4.129, 26.537], ["N", 3.65, 3.221, 33.594], ["Ta", 3.191, 2.501, 20.059], ["N", 1.731, 4.57, 24.096], ["Ta", -0.627, 4.183, 18.557], ["Ta", -0.114, 2.052, 20.388], ["N", 5.285, 6.074, 28.139], ["N", 1.683, 0.94, 20.298], ["Ta", 7.244, 2.204, 35.05], ["Ta", -0.976, 7.717, 26.789], ["N", 3.234, 0.981, 29.962], ["Ta", -2.097, 8.656, 29.508], ["Ta", 5.082, 1.239, 21.978], ["N", 1.659, 3.815, 32.126], ["Ta", 4.729, 6.482, 35.485], ["N", 0.714, 6.231, 26.711], ["Ta", 7.948, 0.478, 22.748], ["Ta", 1.433, 2.888, 25.211], ["N", 4.688, 1.046, 19.634], ["Ta", 0.533, 4.196, 22.422], ["Ta", -1.492, 8.092, 35.407], ["Ta", -1.742, 8.009, 22.928], ["Ta", 0.448, 7.149, 32.879], ["Ta", 7.186, 1.696, 17.904], ["Ta", 1.712, 7.471, 28.061], ["N", 2.311, 4.021, 36.027], ["N", 0.272, 5.069, 34.003], ["N", 6.292, 3.473, 18.75], ["Ta", 4.832, 7.941, 27.438], ["N", 1.835, 0.104, 36.443], ["N", 3.848, 8.074, 36.513], ["N", -1.82, 5.94, 25.687], ["Ta", 5.021, 0.541, 35.429], ["N", 2.66, 1.366, 26.048], ["Ta", 2.895, 8.54, 34.668], ["Ta", 0.257, 6.932, 18.027], ["N", -0.867, 4.021, 20.705], ["N", 5.652, 1.615, 16.637], ["Ta", 2.29, 4.411, 17.825], ["N", 3.108, 6.243, 29.531], ["N", 4.154, 2.458, 27.925], ["N", 1.941, 7.213, 24.189], ["Ta", 3.601, 4.82, 28.135], ["Ta", 5.848, 3.914, 20.82], ["N", 4.491, 5.409, 21.983], ["N", -0.485, 1.193, 24.916], ["Ta", -0.631, 1.882, 26.909], ["N", 3.163, 8.047, 21.582], ["N", 0.69, 8.956, 26.498], ["N", 2.232, 6.415, 17.747], ["Ta", 5.645, 3.52, 32.636], ["N", -1.604, 6.04, 18.743], ["N", -3.724, 9.134, 16.838], ["N", 6.328, 3.558, 36.373], ["N", 3.098, 9.095, 27.589], ["Ta", -3.208, 9.385, 25.147], ["Ta", 6.318, 5.165, 23.593], ["N", -3.597, 8.908, 22.974], ["Ta", 1.848, 9.13, 20.018], ["N", -1.423, 6.852, 33.727], ["N", 4.612, 6.797, 32.048], ["Ta", 0.709, 9.26, 30.592], ["N", 2.28, 3.286, 21.709], ["N", 2.93, 6.546, 34.337], ["Ta", 0.032, 5.705, 24.833], ["Ta", 2.069, 1.29, 22.477], ["Ta", 3.553, 1.267, 33.193], ["Ta", 1.8, 4.984, 30.515], ["N", -0.541, 6.224, 22.883], ["N", -0.79, 3.131, 16.745], ["Ta", 5.333, 5.839, 30.234], ["N", 2.052, 3.346, 29.264], ["N", 5.783, 3.274, 22.783], ["Ta", 7.237, 1.094, 32.434], ["Ta", 4.276, 0.343, 17.644], ["N", 4.262, 4.31, 31.22], ["Ta", 0.893, 0.69, 34.61], ["Ta", -2.677, 7.852, 32.545], ["N", 1.902, 8.563, 32.445], ["N", 1.438, 5.734, 21.276], ["Ta", 4.084, 0.684, 24.687], ["Ta", 8.174, 0.512, 29.492], ["Ta", -2.59, 7.774, 18.103], ["Ta", -1.106, 9.01, 20.365], ["N", 4.437, 5.018, 24.564], ["Ta", 4.448, 3.415, 35.472], ["N", -0.32, 1.667, 36.408], ["Ta", 4.276, 3.183, 25.99], ["Ta", 1.297, 5.99, 35.503], ["Ta", -3.966, 8.633, 20.464], ["Ta", 5.359, 5.099, 18.142]]}, "run_times": ["r²SCAN relaxation of a bulk crystal, in our DFT code (1 atoms): 5 s on 8 vCPUs (AMD EPYC).", "r²SCAN relaxation of the bulk crystals on their common plane lattice, in our DFT code (1 atoms): 9 s on 8 vCPUs (AMD EPYC).", "melting and quenching of the film with the learned potentials PET-MAD-XS and PET-MAD (260 atoms): 1,793 s on 16 vCPUs (Intel Xeon).", "r²SCAN relaxation of the stack, in our DFT code, 3 runs (260 atoms): 190 to 265 s each on one H200.", "r²SCAN single point, in our DFT code, 28 runs (60 to 260 atoms): 46 to 1,010 s each on one H200.", "search for the weakest rigid cut with the learned potentials PET-MAD-XS and PET-MAD, 3 runs (260 atoms): 205 to 437 s each on 16 vCPUs (AMD EPYC, Intel Xeon).", "r²SCAN relaxation of one of the parted halves, in our DFT code, 7 runs (78 to 182 atoms): 20 to 88 s each on one H200.", "PBEsol relaxation of a bulk crystal, in our DFT code (1 atoms): 5 s on 8 vCPUs (AMD EPYC).", "PBEsol single point, in our DFT code, 9 runs (60 to 260 atoms): 23 to 154 s each on one H200.", "RPBE relaxation of a bulk crystal, in our DFT code (1 atoms): 5 s on 8 vCPUs (AMD EPYC).", "RPBE single point, in our DFT code, 9 runs (60 to 260 atoms): 24 to 165 s each on one H200.", "r²SCAN transmission in our DFT code, 3 runs (380 atoms): 237 to 239 s each on one H200.", "PBEsol transmission in our DFT code (380 atoms): 212 s on one H200.", "LAK transmission in our DFT code (380 atoms): 276 s on one H200."]}